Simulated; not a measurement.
{"formula": "NbCrB4", "space_group": "P6/mmm", "property": "relaxed structure and formation energy", "method": {"name": "r²SCAN", "program": "dft", "known_error": "On magnetic metals in our tests, it missed measured formation enthalpies by 0.08 eV per atom and volumes by 2% on average. Its competing phases and elements may have used one too. Put on one zero, their energies agreed within 0.13 meV per atom in nine of ten, but about one magnetic run in fifty ended in another state."}, "notes": ["A learned potential took the relaxation's first steps, and DFT finished it. No distortion of lower symmetry was looked for, except any that an order of spins or orbitals brings, so the crystal may be unstable against one.", "The hull is built from a list of measured and predicted phases of these elements, in the same method. Most of those were relaxed by a learned potential and then loosely by DFT, which in a few left the potential's cell as it was.", "In our tests the cohesive energies of 22 transition metals missed by 0.4 eV per atom on average, and a compound carries its elements' errors in proportion.", "The states at the Fermi level are averaged over about 0.1 eV.", "The formation energy is relative to bcc Nb, antiferromagnetic bcc Cr and α-rhombohedral B.", "Our list of phases has no other structure of this formula, so none was compared.", "r²SCAN puts the magnetic metals Cr, Fe and Co too low in energy beside many of their compounds, so one that has been made can seem unstable, most of all where that element is among its competing phases. In our tests, the formation energies of CoSb, Co₂P, Zr₂Co, HfCo₂, FeGe, FeSi and Cr₃Si lay about 0.1 to 0.2 eV per atom above measured ones, but those of Pt's alloys with Cr or Fe (CrPt₃, FePt, FePt₃ and Fe₃Pt) lay about as far below.", "r²SCAN can give a metal moments that are too large, or that the real one lacks, and can choose the wrong order."], "structure": {"cell": {"a": 3.044, "c": 6.449}, "sites": [["Nb", "1a", 0, 0, 0], ["Cr", "1b", 0, 0, 0.5], ["B", "4h", "1/3", "2/3", 0.264]], "relaxed_in": "r²SCAN", "before_relaxation": {"source": "a calculated one from the Open Quantum Materials Database", "space_group": "P6/mmm", "cell": {"a": 3.07, "c": 6.278}, "sites": [["Nb", "1a", 0, 0, 0], ["Cr", "1b", 0, 0, 0.5], ["B", "4h", "1/3", "2/3", 0.2678]]}}, "values": {"formation_energy_eV_per_atom": -0.575, "energy_above_hull_meV_per_atom": 0, "cohesive_energy_eV_per_atom": 6.36, "band_gap_eV": 0.0, "states_at_fermi_level_per_eV_per_atom": 0.24, "unenhanced_sommerfeld_coefficient_mJ_per_K2_per_mol_of_atoms": 0.57, "density_g_per_cm3": 6.04, "volume_Å3_per_atom": 8.63, "magnetic_order": "antiferromagnetic", "kind_of_order_is_decided_in_this_method": true, "net_moment_μB_per_formula_unit": 0.0, "dimensions_of_bonding": 3, "is_polar": false, "nearest_neighbours_Å": {"B–B": 1.76, "Cr–B": 2.33, "Nb–B": 2.45}, "neighbours": {"Nb": "12 B at 2.45 Å, 6 Nb at 3.04 Å and 2 Cr at 3.22 Å", "Cr": "12 B at 2.33 Å, 6 Cr at 3.04 Å and 2 Nb at 3.22 Å", "B": "3 B at 1.76 Å, 3 Cr at 2.33 Å and 3 Nb at 2.45 Å"}, "lowest_mixture_of_other_formulas": [{"formula": "Nb5B12", "space_group": "R-3m", "share_of_atoms": 0.567, "formation_energy_eV_per_atom": -0.719, "structure_is_from": "our own calculations"}, {"formula": "CrB2", "space_group": "P6/mmm", "share_of_atoms": 0.3, "formation_energy_eV_per_atom": -0.351, "structure_is_from": "the Materials Project"}, {"formula": "CrB", "space_group": "I4_1/amd", "share_of_atoms": 0.133, "formation_energy_eV_per_atom": -0.424, "structure_is_from": "the Materials Project"}], "energy_above_that_mixture_meV_per_atom": -6}, "notes_on_the_results": {"notes": ["Its electrons could fill whole bands, but these overlap the next by at least 0.72 eV."]}, "run_times": {"relaxation_and_ground_state": ["The learned potential PET-OMat, first guess at the structure, which DFT may not use (6 atoms): 12 s on 4 vCPUs (AMD EPYC).", "r²SCAN single point, 8 runs: from 4 s (6 atoms, 1,014 k-points, light settings) to 11 s (12 atoms, 507 k-points, spin-polarised, light settings) on 4 vCPUs (AMD EPYC), summing to 62 s.", "r²SCAN single point, 7 runs (spin-polarised): from 7 s (12 atoms, 588 k-points, light settings) to 17 s (24 atoms, 288 k-points, light settings) on 16 vCPUs (AMD EPYC), summing to 80 s.", "r²SCAN relaxation (6 atoms, 864 k-points, spin-polarised, 7 steps): 14 s on 4 vCPUs (AMD EPYC).", "r²SCAN relaxation, 3 runs (12 atoms, spin-polarised): from 13 s (360 k-points, 7 steps) to 23 s (1,024 k-points, 6 steps) on 16 vCPUs, summing to 49 s.", "r²SCAN single point with band energies (12 atoms, 1,024 k-points, bands at 174 k-points, spin-polarised): 14 s on 16 vCPUs (AMD EPYC).", "Together these used 44 vCPU-minutes."]}}